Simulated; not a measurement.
{"formula": "Rb2SbO(OH)5", "space_group": "P-1", "property": "Mössbauer parameters", "of": {"nucleus": "121Sb"}, "method": {"name": "r²SCAN", "program": "dft", "known_error": "In our tests its isomer shifts missed 16 measured ones by 0.5 mm/s on average, and its quadrupole couplings missed 83 measured ones of various elements, three of them Sb's, by 10% in the median."}, "notes": ["The parameters are for atoms at rest. Velocities are for the γ ray of 37.13 keV. The coupling is eQVzz, for the ground level's tabulated quadrupole moment Q of −543 mb (Stone, IAEA, INDC(NDS)-0833, 2021).", "The isomer shift is against InSb, from the density at the nucleus by a straight line that is fitted to the measured shifts of 16 sites. In our tests that line put InSb itself at +0.47 mm/s, and not at zero. How well it ranks similar crystals hasn't been tested.", "Spin–orbit coupling is left out, which can move the gradients at and beside Sb. In our tests it moved some heavy elements' by next to nothing, and Bi's in Bi₂Se₃ by over half.", "The remaining notes are on the crystal's structure and ground state.", "The gap in r²SCAN is typically 20 to 30% too narrow, by our tests."], "structure": {"cell": {"a": 5.353, "b": 6.808, "c": 9.348, "alpha": 84.45, "beta": 78.54, "gamma": 86.55}, "sites": [["Rb", "2i", 0.1665, 0.2301, 0.4164], ["Rb", "2i", 0.27, 0.693, 0.9251], ["Sb", "2i", 0.4687, 0.2311, 0.7256], ["O", "2i", 0.2215, 0.4502, 0.6739], ["O", "2i", 0.2292, 0.0198, 0.7046], ["O", "2i", 0.2535, 0.2485, 0.9256], ["O", "2i", 0.3143, 0.564, 0.2237], ["O", "2i", 0.3167, 0.9802, 0.1765], ["O", "2i", 0.3512, 0.7826, 0.4707], ["H", "2i", 0.1329, 0.5899, 0.2615], ["H", "2i", 0.1355, 0.9582, 0.2127], ["H", "2i", 0.3002, 0.9471, 0.618], ["H", "2i", 0.2987, 0.1416, 0.9941], ["H", "2i", 0.3009, 0.5484, 0.596]], "relaxed_in": "r²SCAN", "starting_structure": "a guess, made by putting other elements into another crystal's structure, and relaxing or resizing it with learned potentials"}, "values": {"sites": {"Sb": {"isomer_shift_mm_per_s": 7.9, "quadrupole_coupling_mm_per_s": 6.14, "Vzz_1e21_V_per_m2": -14.0, "asymmetry": 0.22, "Vzz_axis": "towards a neighbouring O"}}}, "ground_state": {"method": "r²SCAN", "program": "dft", "energy_above_hull_meV_per_atom": 0, "magnetic_order": "none"}, "notes_on_the_results": {"notes": ["By Löwdin's projections, Sb's valence shell holds 1.00 s and 1.77 p electrons, of which the p orbital along the axis of Vzz holds 0.59 electrons, and the two across it 0.59 each on average. These counts move charge from anions to cations, so they compare only between sites with like neighbours, and to about 0.03 electron. In our tests an imbalance of under 0.2 electron followed the gradient poorly. In a few test crystals an s electron was worth about −19 mm/s of shift, and a p electron +1."]}, "run_times": {"this_property": ["r²SCAN single point with electric field gradients (28 atoms, 126 k-points): 16 s on 16 vCPUs (Intel Xeon).", "r²SCAN single point (28 atoms, 126 k-points): 11 s on 16 vCPUs (AMD EPYC).", "Together these used 7.2 vCPU-minutes."]}}